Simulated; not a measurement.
{"formula": "Cs2Se2S", "space_group": "Cmc2_1", "property": "electric field gradients and quadrupole couplings", "method": {"name": "r²SCAN+rVV10", "program": "dft", "known_error": "In our tests on 74 crystals, 83 quadrupole couplings of various elements lay typically 10% from the measured ones, and within 25% four times in five, though small ones can be far off."}, "notes": ["The gradients are for atoms at rest. Vzz is the tensor's principal value of largest size. A coupling is the size of eQVzz/h, for the isotope's tabulated quadrupole moment Q (Stone, IAEA, INDC(NDS)-0833, 2021). A site's number counts its element's sites in the structure's order.", "The remaining notes are on the crystal's structure and ground state.", "The gap in r²SCAN+rVV10 is typically 20 to 30% too narrow, by our tests."], "structure": {"cell": {"a": 7.807, "b": 11.715, "c": 8.003}, "sites": [["Cs", "4a", 0, 0.0878, 0], ["Cs", "4a", 0, 0.3993, 0.2548], ["Se", "8b", 0.233, 0.3419, 0.8638], ["S", "4a", 0, 0.3055, 0.7079]], "relaxed_in": "r²SCAN+rVV10", "starting_structure": "a calculated one, made by putting other elements into a structure from the Materials Project or the Crystallography Open Database and relaxing it with the learned potential PET-OMat"}, "values": {"sites": {"Cs1": {"Vzz_1e21_V_per_m2": 0.97, "asymmetry": 0.6, "isotope": "133Cs", "quadrupole_coupling_size_MHz": 0.081, "highest_NQR_line_MHz": 0.017}, "Cs2": {"Vzz_1e21_V_per_m2": -5.54, "asymmetry": 0.68, "isotope": "133Cs", "quadrupole_coupling_size_MHz": 0.459, "highest_NQR_line_MHz": 0.094}, "Se": {"Vzz_1e21_V_per_m2": 62.7, "asymmetry": 0.07}, "S": {"Vzz_1e21_V_per_m2": -27.4, "asymmetry": 0.46, "Vzz_axis": "at 89° to its shortest bond (to Se)", "isotope": "33S", "quadrupole_coupling_size_MHz": 46.0, "highest_NQR_line_MHz": 23.8}}}, "ground_state": {"method": "r²SCAN+rVV10", "program": "dft", "energy_above_hull_meV_per_atom": 32, "magnetic_order": "none"}, "notes_on_the_results": {"notes": ["By Löwdin's projections, S's p orbital along the axis of Vzz holds 1.81 electrons, and the two across it 1.18 each on average. These counts move charge from anions to cations, so they compare only between sites with like neighbours, and to about 0.03 electron. In our tests such counts followed large changes of a gradient, but not always those of about 10%."]}, "run_times": {"this_property": ["r²SCAN+rVV10 single point with electric field gradients (10 atoms, 128 k-points): 25 s on 4 vCPUs (Intel Xeon).", "r²SCAN+rVV10 single point (10 atoms, 128 k-points): 36 s on 4 vCPUs (Intel Xeon).", "Together these used 4.1 vCPU-minutes."]}}